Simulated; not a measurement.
{"formula": "MgCo6SbAs3", "space_group": "P-6m2", "property": "a calculation that gave no result", "of": {"calculation": "magnetocrystalline anisotropy", "settings": {"functional": "r2SCAN", "self-consistent": false}}, "method": {"name": "magnetocrystalline anisotropy, for the crystal as relaxed in r²SCAN", "program": "dft"}, "notes": ["The remaining notes are on the crystal's structure and ground state.", "r²SCAN puts the magnetic metals Cr, Fe and Co too low in energy beside many of their compounds, so one that has been made can seem unstable, most of all where that element is among its competing phases.", "r²SCAN can give a metal moments that are too large, or that the real one lacks, and can choose the wrong order."], "caution": "The crystal's structure or ground state is in some doubt; see the notes after the results.", "structure": {"cell": {"a": 6.98, "c": 3.589}, "sites": [["Mg", "1a", 0, 0, 0], ["Co", "3j", 0.5429, 0.4571, 0], ["Co", "3k", 0.1932, 0.8068, 0.5], ["Sb", "1c", "1/3", "2/3", 0], ["As", "3k", 0.8183, 0.1817, 0.5]], "relaxed_in": "r²SCAN", "starting_structure": "a calculated one from the Open Quantum Materials Database"}, "ground_state": {"method": "r²SCAN", "program": "dft", "energy_above_hull_meV_per_atom": 163, "magnetic_order": "antiferromagnetic", "kind_of_order_is_decided_in_this_method": false}, "notes_on_the_results": {"notes": ["The anisotropy is not settled, since the spins' response to spin–orbit coupling comes out unstable. An unstable response may be the method's fault, or the calculated collinear order may be no minimum.", "The remaining notes are on the crystal's structure and ground state.", "The magnetic order is undecided, since the lowest states are too close to rank with confidence.", "In its magnetic order, a distortion shifts atoms by up to 0.02 Å, which is averaged out in the structure that is given."]}, "run_times": {"this_calculation": ["r²SCAN single point with force-theorem magnetic anisotropy, stopped by an error, 3 runs (22 atoms, 162 k-points, spin-polarised): 4.9 to 8.0 min each on 16 vCPUs, summing to 18 min."]}}